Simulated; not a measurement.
{"formula": "Cs2LiEuBr6", "space_group": "Fm-3m", "property": "relaxed structure and formation energy", "method": {"name": "r²SCAN+rVV10", "program": "dft"}, "notes": ["A learned potential took the relaxation's first steps, and DFT finished it. No distortion of lower symmetry was looked for, except any that an order of spins or orbitals brings, so the crystal may be unstable against one.", "The hull is built from a list of measured and predicted phases of these elements, in the same method. Most of those were relaxed by a learned potential and then loosely by DFT, which in a few left the potential's cell as it was.", "Our list of phases has no other structure of this formula, so none was compared.", "r²SCAN puts Eu's filled 4f levels too high, which narrows the gap of a compound of divalent Eu or closes it, and its volume can be 5% too small. It also binds trivalent Eu too weakly, by about 0.6 eV for each Eu atom beyond its usual error, in our test against measurement.", "Its gap is called direct or indirect in the zone of the magnetic cell, which is 4 times as large as the crystal's primitive cell and folds its bands.", "Beside the open 4f shell of trivalent Ce, Eu or Yb, the gap in r²SCAN+rVV10 usually opens at the 4f levels, and was 4 to 8 times too narrow in our tests on five oxides.", "r²SCAN+rVV10 can choose the wrong magnetic order, or give one to a crystal that really has none."], "caution": "Some of these results are doubtful; see the notes after them.", "values": {"formation_energy_eV_per_atom": -1.957, "energy_above_hull_meV_per_atom": 0, "cohesive_energy_eV_per_atom": 3.4, "band_gap_eV": 0.17, "gap_is_direct": true, "least_direct_gap_eV": 0.17, "density_g_per_cm3": 4.46, "volume_Å3_per_atom": 33.65, "magnetic_order": "antiferromagnetic", "kind_of_order_is_decided_in_this_method": true, "net_moment_μB_per_formula_unit": 0.0, "dimensions_of_bonding": 3, "is_polar": false, "nearest_neighbours_Å": {"Li–Br": 2.69, "Eu–Br": 2.83, "Cs–Br": 3.9}, "neighbours": {"Cs": "12 Br at 3.90 Å [CsBr₁₂ cuboctahedron]", "Li": "6 Br at 2.69 Å [LiBr₆ octahedron]", "Eu": "6 Br at 2.83 Å [EuBr₆ octahedron]", "Br": "1 Li at 2.69 Å, 1 Eu at 2.83 Å and 4 Cs at 3.90 Å"}, "lowest_mixture_of_other_formulas": [{"formula": "Cs2EuBr5", "space_group": "Pnma", "share_of_atoms": 0.8, "formation_energy_eV_per_atom": -1.999, "structure_is_by_analogy": true}, {"formula": "LiBr", "space_group": "Fm-3m", "share_of_atoms": 0.2, "formation_energy_eV_per_atom": -1.736, "structure_is_from": "the Materials Project"}], "energy_above_that_mixture_meV_per_atom": -10}, "structure": {"cell": {"a": 11.042}, "sites": [["Cs", "8c", 0.25, 0.25, 0.25], ["Li", "4a", 0, 0, 0], ["Eu", "4b", 0.5, 0.5, 0.5], ["Br", "24e", 0.2439, 0, 0]], "relaxed_in": "r²SCAN+rVV10", "before_relaxation": {"source": "a guess, made by putting other elements into another crystal's structure, and relaxing or resizing it with learned potentials", "space_group": "Fm-3m", "cell": {"a": 11.152}, "sites": [["Cs", "8c", 0.25, 0.25, 0.25], ["Li", "4a", 0, 0, 0], ["Eu", "4b", 0.5, 0.5, 0.5], ["Br", "24e", 0.2443, 0, 0]]}}, "notes_on_the_results": {"notes": ["Through its 6 Br, Li shares corners with 6 Eu. Through its 6 Br, Eu shares corners with 6 Li. That count leaves out Cs.", "The formation energy is relative to bcc Cs, bcc Li, distorted bcc Eu (antiferromagnetic in r²SCAN+rVV10) and solid Br₂.", "The relaxed crystal is itself among the listed phases, one built by analogy with a form of Cs₂LiNdBr₆.", "Its Eu has a moment of about 6 μB, which marks it as trivalent, or nearly so. The real trivalent ion has no moment in its ground state, since its orbital moment, which is left out here, cancels its spin. r²SCAN+rVV10 also puts its one empty majority-spin 4f level at or just above the Fermi level, which closes any real gap or makes it far too narrow.", "In its magnetic order, a distortion strains the crystal by up to 1.3% and shifts atoms by up to 0.01 Å, which is averaged out in the structure that is given."], "on_the_method": {"known_error": "On compounds with a large volume per atom in our tests, it missed measured formation enthalpies by 0.06 eV per atom and volumes by 1.7% on average. Its competing phases and elements may have used any of our builds. Put on one zero, their energies agreed within 0.13 meV per atom in nine of ten, but about one magnetic run in fifty ended in another state."}}, "run_times": {"relaxation_and_ground_state": ["The learned potential PET-OMat, first guess at the structure, which DFT may not use (10 atoms): 17 s on 4 vCPUs (Intel Xeon).", "r²SCAN+rVV10 single point, 9 runs (10 atoms, spin-polarised): from 32 s (4×4×4 k-mesh, light settings) to 91 s (256 k-points, light settings) on 4 vCPUs (Intel Xeon), summing to 7.3 min.", "r²SCAN+rVV10 single point, 4 runs (spin-polarised): from 15 s (20 atoms, 54 k-points, light settings) to 59 s (20 atoms, 196 k-points) on 16 vCPUs, summing to 2.1 min.", "r²SCAN+rVV10 relaxation, 2 runs (spin-polarised): 44 s (10 atoms, 5×5×5 k-mesh, 7 steps) and 2.0 min (20 atoms, 64 k-points, 4 steps) on 16 vCPUs.", "r²SCAN+rVV10 single point, 4 runs (40 atoms, spin-polarised): from 26 s (36 k-points) to 1.9 min (64 k-points, light settings) on 16 vCPUs, summing to 3.9 min.", "r²SCAN+rVV10 single point (10 atoms, 4×4×4 k-mesh, spin-polarised, light settings): 18 s on 4 vCPUs (Intel Xeon).", "r²SCAN+rVV10 relaxation, 3 runs (spin-polarised): from 10 s (10 atoms, 7×7×7 k-mesh, 2 steps) to 24 s (40 atoms, 16 k-points, 4 steps) on 16 vCPUs, summing to 48 s.", "r²SCAN+rVV10 single point with band energies, 2 runs (40 atoms, 36 k-points, spin-polarised): 67 s (bands at 47 k-points) and 2.4 min (bands at 53 k-points) on 16 vCPUs.", "Together these used 4.0 vCPU-hours."]}}